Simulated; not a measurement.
{"formula": "BaNiHfS3", "space_group": "Cmcm", "property": "relaxed structure and formation energy", "method": {"name": "r²SCAN", "program": "dft", "known_error": "On compounds other than oxides and halides in our tests, it missed measured formation enthalpies by 0.06 eV per atom and volumes by 1.6% on average. Its competing phases and elements may have used any of our builds. Put on one zero, their energies agreed within 0.13 meV per atom in nine of ten, but about one magnetic run in fifty ended in another state."}, "notes": ["A learned potential took the relaxation's first steps, and DFT finished it. No distortion of lower symmetry was looked for, except any that an order of spins or orbitals brings, so the crystal may be unstable against one.", "The values with spin–orbit coupling rest on a further run, with no atom moved. All the others leave it out.", "The hull is built from a list of measured and predicted phases of these elements, in the same method. Most of those were relaxed by a learned potential and then loosely by DFT, which in a few left the potential's cell as it was.", "In our tests the cohesive energies of 22 transition metals missed by 0.4 eV per atom on average, and a compound carries its elements' errors in proportion.", "A label such as S1 counts that element's sites, in the structure's order.", "Our list of phases has no other structure of this formula, so none was compared."], "caution": "Some of these results are doubtful; see the notes after them.", "values": {"formation_energy_eV_per_atom": -1.729, "energy_above_hull_meV_per_atom": 54, "cohesive_energy_eV_per_atom": 5.38, "band_gap_eV": 0.0, "states_at_fermi_level_per_eV_per_atom": 0.09, "unenhanced_sommerfeld_coefficient_mJ_per_K2_per_mol_of_atoms": 0.21, "density_g_per_cm3": 6.39, "volume_Å3_per_atom": 20.37, "magnetic_order": "none", "formation_energy_with_spin_orbit_eV_per_atom": -1.727, "band_gap_with_spin_orbit_eV": 0.0, "states_at_fermi_level_with_spin_orbit_per_eV_per_atom": 0.09, "dimensions_of_bonding": 3, "is_polar": false, "nearest_neighbours_Å": {"Ni–S": 2.26, "Hf–S": 2.54, "Ba–S": 3.07}, "neighbours": {"Ba": "8 S (2 at 3.07, 4 at 3.19 and 2 at 3.32 Å)", "Ni": "4 S (2 at 2.26 and 2 at 2.27 Å) and 4 Hf at 3.08 Å [NiS₄ tetrahedron]", "Hf": "6 S (2 at 2.54 and 4 at 2.60 Å) and 4 Ni at 3.08 Å [HfS₆ octahedron]", "S1": "2 Ni at 2.27 Å (112° apart), 2 Hf at 2.54 Å and 2 Ba at 3.07 Å", "S2": "1 Ni at 2.26 Å, 2 Hf at 2.60 Å and 3 Ba (2 at 3.19 and 1 at 3.32 Å)"}, "shortest_distances_of_other_pairs_Å": {"Ba–Ni": 3.6, "Ba–Ba": 3.77, "Ni–Ni": 3.77, "Hf–Hf": 3.77}, "lowest_mixture_of_other_formulas": [{"formula": "BaHfS3", "space_group": "Pnma", "share_of_atoms": 0.833, "formation_energy_eV_per_atom": -2.14, "structure_is_from": "the Materials Project"}, {"formula": "Ni", "share_of_atoms": 0.167}], "energy_above_that_mixture_meV_per_atom": 54}, "structure": {"cell": {"a": 3.769, "b": 13.537, "c": 9.584}, "sites": [["Ba", "4c", 0, 0.2587, 0.25], ["Ni", "4c", 0, 0.5319, 0.25], ["Hf", "4a", 0, 0, 0], ["S", "4c", 0, 0.9382, 0.25], ["S", "8f", 0, 0.3734, 0.5561]], "relaxed_in": "r²SCAN", "before_relaxation": {"source": "a calculated one from the Alexandria database", "space_group": "Cmcm", "cell": {"a": 3.784, "b": 13.627, "c": 9.616}, "sites": [["Ba", "4c", 0, 0.2569, 0.25], ["Ni", "4c", 0, 0.531, 0.25], ["Hf", "4a", 0, 0, 0], ["S", "4c", 0, 0.9374, 0.25], ["S", "8f", 0, 0.3738, 0.5553]]}}, "notes_on_the_results": {"notes": ["The states at the Fermi level are averaged over about 0.1 eV. Its bands overlap so little that this average may be what gives it most of them, so they and the Sommerfeld coefficient are only rough.", "Through its 8 S, Ba shares faces with 2 Ba, edges with 4 Ba, 3 Ni and 6 Hf, and corners with 4 Ni and 4 Hf. Through its 4 S, Ni shares edges with 3 Ba and 4 Hf, and corners with 4 Ba and 2 Ni (Ni–S–Ni 112°). Through its 6 S, Hf shares edges with 6 Ba, 4 Ni and 2 Hf, and corners with 4 Ba and 2 Hf (Hf–S–Hf 142°).", "The formation energy is relative to bcc Ba, ferromagnetic fcc Ni, hcp Hf and orthorhombic S₈.", "No lower state came from starting with parallel spins.", "Any gap is under 0.05 eV, as the valence and conduction bands touch or nearly do. They are at most 0.01 eV apart.", "With spin–orbit coupling any gap is at most 0.02 eV.", "Its bands, in r²SCAN, touch or overlap only slightly, and that functional can close a real gap."]}, "run_times": {"relaxation_and_ground_state": ["The learned potential PET-OMat, first guess at the structure, which DFT may not use (12 atoms): 9 s on 4 vCPUs (AMD EPYC).", "r²SCAN single point, 4 runs (12 atoms): from 15 s (144 k-points, light settings) to 25 s (144 k-points, spin-polarised, light settings) on 4 vCPUs (AMD EPYC), summing to 79 s.", "r²SCAN single point (12 atoms, 432 k-points): 10 s on 16 vCPUs (AMD EPYC).", "r²SCAN relaxation (12 atoms, 160 k-points, 6 steps): 15 s on 16 vCPUs (AMD EPYC).", "r²SCAN single point with band energies, 2 runs (12 atoms, 180 k-points): 19 s (bands at 170 k-points) and 25 s (bands at 554 k-points) on 16 vCPUs (AMD EPYC).", "r²SCAN single point with band energies (12 atoms, 180 k-points, bands at 19 k-points): 22 s on 4 vCPUs (AMD EPYC).", "r²SCAN single point with density of states (12 atoms, 96 k-points, 768-point k-mesh for the density of states): 16 s on 16 vCPUs (AMD EPYC).", "r²SCAN+SOC single point with density of states (12 atoms, 96 k-points, 768-point k-mesh for the density of states): 2.8 min on 16 vCPUs (AMD EPYC).", "r²SCAN+SOC single point with band energies (12 atoms, 96 k-points, bands at 13 k-points): 21 s on 16 vCPUs (AMD EPYC).", "Together these used 81 vCPU-minutes."]}}